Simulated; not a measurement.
{"formula": "GaI2", "space_group": "R3c", "property": "effective masses", "method": {"name": "r²SCAN+rVV10 without spin–orbit coupling or phonons, as the bare bands' conductivity masses, averaged over each edge's carriers at 300 K", "program": "The DFT code and BoltzTraP2 26.3.1", "known_error": "We have no test on bands as narrow as its holes', whose masses depend strongly on the functional, and whose real carriers often hop as small polarons, while in our tests the electrons' masses of 12 semiconductors were 8% off HSE06's."}, "notes": ["A carrier's mass is the harmonic mean over directions.", "The distance to the next band is the least at one k-point, among the states within 0.1 eV of the edge.", "Spin–orbit coupling on its heavy atoms can change the masses markedly.", "Spin–orbit coupling splits a degenerate valence top, and can make the holes' density-of-states mass lighter.", "Coordinates of k are in the reciprocal axes of the conventional cell.", "The remaining notes are on the crystal's structure and ground state.", "A real form can lie above another if it is made at high pressure or temperature. DFT can also misrank two forms, as r²SCAN puts rutile above anatase, and hcp Co above bcc.", "The gap of a halide in r²SCAN+rVV10 is typically 25 to 35% too narrow, by our tests."], "structure": {"cell": {"a": 25.233, "c": 7.542}, "sites": [["Ga", "18b", -0.0016, 0.1936, 0], ["Ga", "18b", 0.0125, 0.1626, 0.4968], ["I", "18b", -0.0037, 0.0943, 0.8958], ["I", "18b", 0.0774, 0.4053, 0.4047], ["I", "18b", 0.0784, 0.5098, 0.8441], ["I", "18b", 0.1674, 0.4117, 0.8826]], "relaxed_in": "r²SCAN+rVV10", "starting_structure": "a measured one from the Crystallography Open Database"}, "values": {"electron_mass_mₑ": 1.3, "electron_masses_by_direction_mₑ": {"in the ab plane": 1.8, "along c": 0.84}, "electron_density_of_states_mass_mₑ": 1.8, "effective_density_of_conduction_states_at_300_K_per_cm3": 6e+19, "conduction_bottom_at": "near k = (0.89, 0.1, 0.27)", "distance_to_the_next_conduction_band_eV": 0.09, "hole_mass_mₑ": 3.0, "hole_masses_by_direction_mₑ": {"in the ab plane": 6.7, "along c": 1.4}, "hole_density_of_states_mass_mₑ": 3.9, "effective_density_of_valence_states_at_300_K_per_cm3": 1.9e+20, "valence_top_at": "Γ", "distance_to_the_next_valence_band_eV": 0.0}, "ground_state": {"method": "r²SCAN+rVV10", "program": "dft", "energy_above_hull_meV_per_atom": 14, "magnetic_order": "none"}, "notes_on_the_results": {"notes": ["Two bands meet at the valence top, to within 5 meV.", "The remaining notes are on the crystal's structure and ground state.", "The crystal lies 14 meV per atom above another structure of this formula, one built by analogy with a form of GaIBr, in space group C2/m."]}, "run_times": {"this_property": ["r²SCAN+rVV10 single point with band energies, 7 runs (36 atoms, 7 k-points): from 23 s (bands at 1 k-point) to 21 min (bands at 320 k-points) on 16 vCPUs, summing to 52 min.", "BoltzTraP2, band interpolation and Boltzmann transport (36 atoms, 15 bands, 326 irreducible k-points): 11 s on 4 vCPUs (Intel Xeon).", "Together these used 14 vCPU-hours."]}}